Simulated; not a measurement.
{"formula": "BaCuBi", "space_group": "P6_3/mmc", "property": "phonon-limited electrical resistivity", "method": {"name": "An attempt at harmonic phonons and their coupling to the electrons by linear response in PBEsol, with spin–orbit coupling, and then at the Boltzmann equation, whose result our own script scales to the converged plasma energy", "program": "dft"}, "notes": ["The second relaxation and the linear response have no dispersion forces.", "The second relaxation has no spin–orbit coupling.", "It's in PBEsol since we don't run r²SCAN's linear response with spin–orbit coupling."], "caution": "Some of these results are doubtful; see the notes after them.", "values": {"resistivity_300K_microohm_cm": null}, "structure": {"cell": {"a": 4.691, "c": 9.524}, "sites": [["Ba", "2a", 0, 0, 0], ["Cu", "2c", "1/3", "2/3", 0.25], ["Bi", "2d", "1/3", "2/3", 0.75]], "relaxed_in": "r²SCAN+rVV10", "starting_structure": "a measured one from the Crystallography Open Database"}, "ground_state": {"method": "r²SCAN+rVV10", "program": "dft", "energy_above_hull_meV_per_atom": 62, "magnetic_order": "none"}, "notes_on_the_results": {"notes": ["No value is given. It is a semimetal or a poor metal, with a plasma energy of 1.1 eV in PBEsol, whose few carriers depend too much on the functional and the mesh.", "The run for the linear response has 3.4 times as many states at the Fermi level as the ground state's, so its coupling could be that of another state. Relaxed again, its volume is 2.0% smaller. The run's numbers follow all the same. They may be far off.", "The DFT code relaxed the crystal again in PBEsol, where its volume is 2.0% smaller. Linear response gave its harmonic phonons and their coupling to the electrons, with spin–orbit coupling, on a mesh that stands for a supercell 14 Å wide. The electrons' smearing of 0.4 eV, with which the phonons were calculated, can hide a weak charge-density wave. For the sums over the Fermi surface, the phonons and their coupling were interpolated onto a much denser mesh.", "By the Boltzmann equation, phonons give a perfect crystal 105 μΩ cm at 300 K, as the inverse of its mean conductivity. It is 80.7 in the plane of a and b, and 260 along c.", "Carriers, in PBEsol: a plasma energy of 1.09 eV, 0.12 states per eV per atom at the Fermi level, and a root mean square speed of 0.33 × 10⁶ m/s. The plasma energy is a root mean square over directions. It is 1.24 in the plane of a and b, and 0.702 along c.", "Scattering: λ = 0.09, and λ_tr = 0.11 with each collision counted by how much it turns the current. Half of λ_tr comes from phonons under 9.4 meV. The lifetime, by Drude's formula, is 39.1 fs.", "In μΩ cm, the resistivity is 1207 λ_tr over the square of the plasma energy in eV, times 0.99 for how fully 300 K excites the phonons, and times 0.92 for the rest: the current favours the states that scatter least, and the bands change within kT of the Fermi level. With only the temperature and the phonons' excitation changed, as in Ziman's formula, it rises by 0.341% per K at 300 K, and falls to 23.0 μΩ cm at 77 K, where that formula errs high. Half of the resistivity at 77 K comes from phonons under 9.0 meV.", "The mean free path, weighted by the current, is 16.8 nm. A square wire 8 nm wide along a, the best of three directions at right angles, would have 211 μΩ cm, if its walls scatter every electron diffusely. Wires in other directions may differ: in our two tests on cubic metals, they gave up to 7% more in NiAl, and about twice as much in ReO₃.", "By Drude's formula, the resistivity is scaled from the plasma energy on the Fermi surface's mesh to the converged one. The mean free path isn't scaled, and its change with the mesh isn't given. With an eighth of the points on the mesh for the Fermi surface, the resistivity comes out 1% lower, and the wire's differs by under 1%. The full mesh's density of states is within 3% of the converged one. The phonons' own mesh wasn't refined. At q = (0.5, 0, 0) and q = (0.5, 0, 0.5) in the reciprocal axes of the cell that is given, where a distortion would double the primitive cell, the phonons are merely interpolated, so an instability there could be missed.", "The remaining notes are on the crystal's structure and ground state.", "The ground state's bands, in r²SCAN+rVV10, touch or overlap only slightly, and that functional can close a real gap.", "Spin–orbit coupling takes the ground state's density of states at the Fermi level from 0.04 to 0.08 per eV per atom."], "on_the_method": {"known_error": "In our tests on 16 heavy metals it gave 0.6 to 1.3 times the measured resistivities, and typically 0.85 times. Those runs had passed the checks that this one failed."}}, "run_times": {"this_property": ["PBEsol single point, 2 runs (6 atoms): 3 s (75 k-points) and 8 s (726 k-points) on 4 vCPUs (AMD EPYC).", "PBEsol relaxation (6 atoms, 256 k-points, 4 steps): 12 s on 4 vCPUs (AMD EPYC).", "PBEsol+SOC DFPT electron–phonon coupling with its ground state, Boltzmann resistivity and Eliashberg equations (6 atoms, 144 k-points, 18-point q-mesh, 3,888-point fine k- and q-mesh): 24 min on 60 vCPUs (Intel Xeon).", "Together these used 24 vCPU-hours."]}}